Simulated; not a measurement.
{"formula": "PtCrO2", "space_group": "R-3m", "property": "magnetic ground state among collinear orders", "method": {"name": "r²SCAN+U (U = 1 eV on Cr)", "program": "dft", "known_error": "On oxides and halides with a U in our tests, it told rightly whether a magnet has a net moment or is an antiferromagnet in 158 of 184, missed measured ordered moments by 0.3 μB on average, and gave an order to 10 of 11 that really have none. Its competing phases and elements may have used any of our builds. Put on one zero, their energies agreed within 0.13 meV per atom in nine of ten, but about one magnetic run in fifty ended in another state."}, "notes": ["The moments are spins alone, and a site's is that within a sphere whose radius is about 0.4 of its atom's shortest bond.", "The values with spin–orbit coupling rest on a further run, with no atom moved and the spins started along c. All the others leave it out."], "caution": "Some of these results are doubtful; see the notes after them.", "values": {"magnetic_order": "antiferromagnetic", "kind_of_order_is_decided_in_this_method": true, "net_moment_μB_per_formula_unit": 0.0, "site_moments_μB": {"Cr": [2.4, -2.4]}, "with_spin_orbit": {"sizes_of_spin_moments_μB": {"Cr": 2.4}}, "without_it_on_the_same_k_points": {"sizes_of_spin_moments_μB": {"Cr": 2.4}}, "list_of_orders": [{"order": "the ground state's order (spins opposed in 2/3 of the Cr–Cr pairs at 2.93 Å, 1/3 at 5.07 Å and 1/3 at 6.28 Å)", "energy_meV_per_magnetic_atom": -17.5}, {"order": "spins opposed in 2/3 of the Cr–Cr pairs at 2.93 Å, 1/3 at 5.07 Å and 2/3 at 6.28 Å", "energy_meV_per_magnetic_atom": -16.9}, {"order": "spins opposed in 2/3 of the Cr–Cr pairs at 2.93 Å, 2/3 at 5.07 Å and 1/3 at 6.28 Å", "energy_meV_per_magnetic_atom": -14.5}, {"order": "spins opposed in 2/3 of the Cr–Cr pairs at 2.93 Å, 2/3 at 5.07 Å and 2/3 at 6.28 Å", "energy_meV_per_magnetic_atom": -12.5}, {"order": "parallel spins", "energy_meV_per_magnetic_atom": 0}]}, "structure": {"cell": {"a": 2.911, "c": 18.249}, "sites": [["Pt", "3a", 0, 0, 0], ["Cr", "3b", 0, 0, 0.5], ["O", "6c", 0, 0, 0.1103]], "relaxed_in": "r²SCAN+U (U = 1 eV on Cr)", "starting_structure": "a calculated one from the Materials Project"}, "ground_state": {"method": "r²SCAN+U", "program": "dft", "energy_above_hull_meV_per_atom": 0}, "notes_on_the_results": {"notes": ["By their coarse meshes of k-points, the list's energies can be several meV off.", "Spins are opposed in 2/3 of the Cr–Cr pairs at 2.91 Å. The spins form (110) layers 1.5 Å apart, two up and two down.", "This is the lowest state found from 11 collinear starts. The list's distances and energies, per Cr, are from rougher runs with fewer k-points, on the structure relaxed from parallel spins. With the two compared states relaxed and with the full k-points, this state lies 27 meV per Cr below parallel spins. The list leaves out further states, from −9.4 up.", "By our own fit to the orders' energies, the Cr–Cr pairs at 2.93 Å favour opposed spins, yet this order has 1/3 of them parallel. So a non-collinear order, which this search leaves out, may be lower on the undistorted crystal, although this order's distortion can make up for that.", "In its magnetic order, a distortion strains the crystal by up to 0.4% and shifts atoms by up to 0.02 Å, which is averaged out in the structure that is given.", "The electrons with a U may settle in several states, and this is the lowest that a search found in this cell.", "The crystal comes out as a metal with its U, which suits insulators: a U favours moments, and an order of charges or orbitals that would open a gap can be missed."]}}